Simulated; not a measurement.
{"material": "amorphous SiO₂/largely crystalline HfO₂ with an oxide layer of 50% Ca and 50% La, at 3.6×10¹⁴ cations/cm²", "family": "thinner and thicker dipole layers between amorphous silica and largely crystalline hafnia", "design": {"dopant": "Ca", "codopant": "La", "share": 50, "cations": 4}, "added_cations_1e14_per_cm2": {"Ca": 1.81, "La": 1.81}, "method": "Learned potentials made this structure. NEP89 quenched the two films, and PET-MAD relaxed them, and then, with every mass set to 25 u, melted the middle of the stack at 5000 K, held it at 3200 K for 4.5 ps, cooled it to 1400 K in 9 ps and then to 100 K, and relaxed it. r²SCAN at 500 eV (PAW, Γ point, dipole correction) then relaxed it for up to 12 steps, towards 0.12 eV/Å. Atoms tagged 0 stayed where the potentials put them, and those tagged 2 moved as one body. The undoped stacks' and crystalline oxides' values were calculated beforehand in the DFT code, with the same PAW files. A threshold shift is the vacuum step of a blank, which is the same stack with a layer of HfO₂, less this stack's. The blank's layer has as many cations as this one. What HSE06 adds to the blank is taken from a blank with eight. No cell was tested for whether bonds still join the silica to the hafnia.", "check_against_measurements": "At this dose the method failed its check. With La, Al and Y, mean shifts from the blank were 0.165 V off, where predicting no shift gives 0.166, though the three came out in the measured order. From the stack with no layer, which wasn't the check's zero, they were 0.05 V off. The measured values were interpolated or scaled from other doses, and the other elements and quantities are unchecked at this one. No measured shift was compared for Ca. Measured with La alone, in other stacks: −55 mV for each 10¹⁴/cm² (Suarez-Segovia et al., IEEE Electron Device Letters), and −0.35 V from a cap of unknown dose (Sato et al., VLSI Symposium 2008).", "limits": "There is no silicon channel, gate metal or fixed charge, and the layer was put at the interface by hand. The potentials have no explicit long-range electrostatics. PET-MAD's energies favour large dipoles more than r²SCAN's do, so it probably exaggerates differences between layers. The slab's free faces can set its gap. The melt's height is fixed by an assumed volume for each oxide, which the added thickness mostly repeats.", "note": "This is one small glass. Its step scatters from glass to glass by 0.6 to 1.2 V, depending on the layer, so only the mean of many is a prediction. A state's shares are as the DFT code divides it among the atoms, and another division would give other shares.", "zero_of_the_shifts": "The blank only adds HfO₂ to HfO₂, which should shift nothing, yet its vacuum step lies 0.21 ± 0.05 V from that of the stack with no layer, for an unknown cause. So the zero of these shifts is unsure by about that much, and those from the blank were mostly more negative than the measured ones.", "threshold_shift_of_all_cells_V": {"mean": -0.35, "standard_error": 0.078, "cells": 127, "mean_from_the_stack_with_no_layer": -0.136}, "r2SCAN": {"vacuum_step_hafnia_less_silica_eV": -2.073, "slab_gap_eV": 2.613, "highest_filled_state_shares": {"Si": 0.04, "O": 0.94, "Hf": 0.0, "Ca": 0.03, "La": 0.0}, "lowest_empty_state_shares": {"Si": 0.0, "O": 0.39, "Hf": 0.61, "Ca": 0.0, "La": 0.0}, "threshold_shift_V": 0.752, "largest_force_left_eV_per_angstrom": 0.07, "dopants": {"Ca": {"effective_coordination_number": 5.02, "oxygen_bond_angstrom": 2.337, "share_of_its_oxygens_on_Si": 0.58, "share_of_its_oxygens_on_Hf": 0.67}, "La": {"effective_coordination_number": 3.78, "oxygen_bond_angstrom": 2.344, "share_of_its_oxygens_on_Si": 0.9, "share_of_its_oxygens_on_Hf": 0.3}}, "Si_O_Si_bridges": 40, "oxygens_on_one_Si": 16, "O_O_bonds": 0}, "structure_from_the_learned_potentials": {"cell_angstrom": [10.5, 10.5, 28.0], "elements": "Si Si O O O O Si Si O Si Si Si O O Si O O O O O Si Si Si O Si Si O O Si Si O Si O O O O O Si Si O O O O O O O O O O O Si O Si O O O Si O O O Si O O O O O O O O Si Si O O O O O Hf Hf Hf O O O Hf O O O O O Hf O Hf O Hf O O O O Hf O O Hf O Hf Hf Hf O O Hf Hf O Hf O O O O O Hf O O O O O Hf Hf Hf O Hf O Hf O O O O O O Hf O O O O O Hf O Hf O O O Ca O Ca La O La", "tags": "111011101000100000101010100111110001000011100110010010100101111001100101112111111212122221212121122212221112112222121112212121122211112222221121111111111", "positions_angstrom": [[2.447, 2.928, 10.069], [8.422, 0.754, 9.275], [1.815, 6.026, 9.941], [2.651, 1.291, 7.332], [1.267, 8.456, 8.93], [4.565, 10.484, 14.012], [4.43, 9.194, 13.074], [8.625, 1.405, 6.222], [8.393, 8.384, 12.739], [2.862, 2.906, 7.262], [1.826, 6.92, 8.615], [10.411, 3.842, 6.173], [1.376, 10.193, 15.214], [6.499, 3.457, 7.496], [7.624, 4.631, 7.54], [4.256, 3.054, 6.341], [7.015, 5.874, 6.716], [8.949, 10.359, 5.8], [8.736, 6.089, 11.693], [7.37, 8.236, 5.674], [0.44, 9.322, 9.975], [3.783, 0.12, 7.369], [1.976, 5.298, 11.416], [3.461, 9.398, 6.338], [8.659, 7.635, 11.305], [7.291, 8.768, 8.88], [8.755, 1.414, 7.866], [3.07, 8.46, 13.621], [9.23, 2.85, 14.284], [7.901, 1.714, 12.073], [8.039, 2.362, 15.261], [2.292, 7.04, 13.74], [2.096, 7.242, 5.469], [6.136, 8.044, 7.99], [7.091, 1.838, 5.736], [6.411, 1.798, 12.628], [9.135, 4.276, 7.085], [0.604, 6.722, 5.956], [6.324, 7.329, 6.527], [3.176, 3.6, 8.721], [0.87, 2.88, 9.944], [1.656, 10.018, 10.842], [8.139, 1.882, 10.427], [7.843, 4.937, 9.104], [9.776, 2.42, 5.591], [7.532, 8.011, 10.264], [9.786, 10.404, 9.658], [1.421, 3.504, 6.756], [3.222, 7.095, 7.792], [9.726, 4.34, 14.681], [3.409, 7.758, 6.314], [8.639, 8.682, 7.921], [7.278, 8.142, 13.965], [4.869, 7.239, 5.805], [4.174, 9.647, 11.497], [10.0, 7.893, 5.691], [8.78, 8.806, 6.273], [3.251, 1.519, 10.45], [7.026, 10.352, 9.128], [2.755, 6.336, 12.362], [1.219, 1.311, 15.29], [7.907, 6.703, 14.482], [2.552, 6.148, 15.018], [5.224, 0.85, 7.145], [3.758, 9.966, 8.83], [8.739, 3.02, 12.715], [0.524, 5.036, 12.099], [0.204, 5.249, 5.336], [0.657, 6.54, 7.574], [3.259, 10.408, 10.364], [5.748, 2.313, 6.624], [10.154, 8.283, 11.005], [3.231, 0.77, 17.151], [6.355, 2.465, 19.011], [7.999, 2.574, 22.659], [5.778, 8.241, 13.289], [9.727, 5.878, 13.448], [5.092, 4.379, 18.473], [4.906, 7.785, 18.505], [2.51, 2.262, 15.158], [0.675, 1.547, 16.811], [2.749, 6.078, 22.652], [10.237, 7.637, 18.482], [10.441, 2.577, 22.602], [0.782, 9.698, 18.731], [8.001, 6.072, 22.654], [2.742, 9.578, 22.656], [10.394, 7.829, 20.645], [9.145, 7.826, 22.231], [6.491, 4.121, 16.965], [6.558, 9.574, 21.131], [8.555, 0.55, 17.634], [9.146, 0.823, 22.234], [1.148, 6.086, 19.03], [7.672, 4.32, 20.842], [6.076, 7.931, 16.891], [6.25, 9.645, 18.917], [3.893, 0.825, 22.232], [5.145, 0.824, 20.647], [7.674, 0.821, 20.845], [2.507, 2.765, 17.279], [5.145, 7.823, 20.645], [3.893, 7.826, 22.228], [3.895, 4.326, 22.233], [10.233, 1.057, 18.538], [3.658, 9.494, 18.82], [1.143, 2.579, 19.022], [1.309, 6.078, 21.125], [7.243, 9.555, 16.999], [6.285, 6.086, 18.982], [6.559, 6.072, 21.13], [7.673, 7.825, 20.843], [5.145, 4.324, 20.648], [10.396, 0.825, 20.646], [8.696, 8.364, 17.554], [10.442, 6.078, 22.599], [2.468, 6.063, 17.02], [7.576, 9.353, 14.986], [6.005, 0.934, 16.808], [2.423, 7.829, 20.837], [2.424, 0.828, 20.84], [3.757, 4.29, 16.824], [6.558, 2.571, 21.132], [7.471, 2.395, 17.294], [1.306, 9.578, 21.126], [3.88, 2.635, 18.765], [4.777, 0.764, 18.567], [10.437, 9.578, 22.601], [1.31, 2.577, 21.128], [2.748, 2.578, 22.657], [0.621, 7.344, 13.702], [8.791, 0.444, 12.486], [9.22, 5.882, 18.156], [9.121, 2.883, 18.361], [5.184, 9.574, 22.599], [9.146, 4.322, 22.229], [5.19, 2.574, 22.605], [5.191, 6.078, 22.605], [7.994, 9.574, 22.664], [2.424, 4.327, 20.842], [3.809, 6.044, 18.586], [10.43, 4.413, 18.57], [10.396, 4.323, 20.643], [2.3, 9.421, 17.211], [3.504, 7.91, 16.891], [1.016, 7.7, 16.976], [2.876, 3.967, 11.28], [9.447, 4.072, 10.284], [1.18, 4.382, 17.027], [7.485, 6.205, 16.833], [5.189, 1.92, 14.503], [10.487, 1.731, 14.275], [10.427, 9.768, 13.258]]}, "structure_after_r2SCAN": {"cell_angstrom": [10.5, 10.5, 28.0], "elements": "Si Si O O O O Si Si O Si Si Si O O Si O O O O O Si Si Si O Si Si O O Si Si O Si O O O O O Si Si O O O O O O O O O O O Si O Si O O O Si O O O Si O O O O O O O O Si Si O O O O O Hf Hf Hf O O O Hf O O O O O Hf O Hf O Hf O O O O Hf O O Hf O Hf Hf Hf O O Hf Hf O Hf O O O O O Hf O O O O O Hf Hf Hf O Hf O Hf O O O O O O Hf O O O O O Hf O Hf O O O Ca O Ca La O La", "tags": "111011101000100000101010100111110001000011100110010010100101111001100101112111111212122221212121122212221112112222121112212121122211112222221121111111111", "positions_angstrom": [[2.458, 2.982, 10.084], [8.44, 0.75, 9.271], [1.801, 6.034, 9.931], [2.651, 1.291, 7.332], [1.31, 8.485, 8.876], [4.66, 10.722, 13.98], [4.583, 9.429, 13.047], [8.625, 1.405, 6.222], [8.524, 8.602, 12.634], [2.862, 2.906, 7.262], [1.826, 6.92, 8.615], [10.411, 3.842, 6.173], [1.699, 10.588, 15.091], [6.499, 3.457, 7.496], [7.624, 4.631, 7.54], [4.256, 3.054, 6.341], [7.015, 5.874, 6.716], [8.949, 10.359, 5.8], [8.805, 6.198, 11.731], [7.37, 8.236, 5.674], [0.498, 9.344, 9.935], [3.783, 0.12, 7.369], [2.059, 5.387, 11.419], [3.461, 9.398, 6.338], [8.734, 7.726, 11.276], [7.291, 8.768, 8.88], [8.755, 1.414, 7.866], [3.211, 8.673, 13.521], [9.433, 3.073, 14.146], [8.056, 1.845, 12.035], [8.266, 2.56, 15.13], [2.469, 7.243, 13.636], [2.096, 7.242, 5.469], [6.136, 8.044, 7.99], [7.091, 1.838, 5.736], [6.574, 1.946, 12.59], [9.135, 4.276, 7.085], [0.604, 6.722, 5.956], [6.324, 7.329, 6.527], [3.176, 3.6, 8.721], [0.883, 2.926, 9.997], [1.718, 10.032, 10.821], [8.202, 1.915, 10.39], [7.843, 4.937, 9.104], [9.776, 2.42, 5.591], [7.563, 8.02, 10.258], [9.82, 10.414, 9.645], [1.421, 3.504, 6.756], [3.222, 7.095, 7.792], [9.858, 4.562, 14.623], [3.409, 7.758, 6.314], [8.639, 8.682, 7.921], [7.478, 8.445, 13.914], [4.869, 7.239, 5.805], [4.31, 9.806, 11.461], [10.0, 7.893, 5.691], [8.78, 8.806, 6.273], [3.256, 1.571, 10.44], [7.026, 10.352, 9.128], [2.882, 6.479, 12.273], [1.511, 1.703, 15.128], [8.114, 7.025, 14.469], [2.85, 6.416, 14.924], [5.224, 0.85, 7.145], [3.758, 9.966, 8.83], [8.896, 3.192, 12.594], [0.634, 5.178, 12.155], [0.204, 5.249, 5.336], [0.657, 6.54, 7.574], [3.31, 10.466, 10.347], [5.748, 2.313, 6.624], [10.244, 8.281, 10.936], [3.62, 1.211, 16.959], [6.721, 2.907, 18.873], [8.387, 3.03, 22.51], [5.949, 8.518, 13.311], [9.872, 6.114, 13.432], [5.46, 4.796, 18.327], [5.263, 8.223, 18.367], [2.784, 2.674, 14.985], [1.014, 1.965, 16.662], [3.137, 6.534, 22.503], [10.624, 8.096, 18.328], [10.829, 3.033, 22.452], [1.164, 10.149, 18.562], [8.389, 6.528, 22.504], [3.13, 10.034, 22.507], [10.782, 8.285, 20.496], [9.534, 8.282, 22.082], [6.862, 4.541, 16.84], [6.947, 10.03, 20.982], [8.899, 0.974, 17.557], [9.534, 1.279, 22.084], [1.539, 6.533, 18.876], [8.06, 4.776, 20.693], [6.433, 8.365, 16.773], [6.618, 10.075, 18.787], [4.281, 1.281, 22.082], [5.533, 1.28, 20.498], [8.062, 1.277, 20.696], [2.848, 3.188, 17.131], [5.533, 8.279, 20.495], [4.281, 8.282, 22.079], [4.283, 4.782, 22.084], [10.593, 1.495, 18.393], [4.011, 9.934, 18.653], [1.514, 3.021, 18.873], [1.697, 6.534, 20.976], [7.607, 9.982, 16.868], [6.661, 6.524, 18.846], [6.947, 6.528, 20.981], [8.061, 8.281, 20.694], [5.533, 4.78, 20.499], [10.784, 1.281, 20.496], [9.079, 8.812, 17.412], [10.83, 6.534, 22.449], [2.828, 6.483, 16.914], [7.887, 9.688, 14.863], [6.35, 1.328, 16.707], [2.811, 8.285, 20.688], [2.812, 1.284, 20.691], [4.112, 4.702, 16.706], [6.946, 3.027, 20.982], [7.825, 2.812, 17.155], [1.694, 10.034, 20.977], [4.23, 3.054, 18.624], [5.129, 1.191, 18.425], [10.825, 10.034, 22.452], [1.698, 3.033, 20.979], [3.136, 3.034, 22.508], [0.809, 7.546, 13.662], [8.991, 0.632, 12.498], [9.616, 6.344, 18.021], [9.496, 3.332, 18.165], [5.572, 10.03, 22.45], [9.534, 4.778, 22.08], [5.578, 3.03, 22.456], [5.58, 6.534, 22.455], [8.382, 10.03, 22.515], [2.812, 4.783, 20.693], [4.191, 6.469, 18.461], [10.794, 4.856, 18.424], [10.784, 4.779, 20.494], [2.67, 9.848, 17.017], [3.867, 8.322, 16.74], [1.384, 8.136, 16.816], [2.918, 4.035, 11.273], [9.492, 4.182, 10.275], [1.529, 4.807, 16.885], [7.836, 6.626, 16.766], [5.375, 2.169, 14.454], [10.744, 2.034, 14.134], [10.654, 9.981, 13.205]]}, "run_times": ["melt and quench of 2 cells with the learned potential PET-MAD, 64 runs (153 atoms): 2,078 to 5,791 s each on 4 vCPUs (AMD EPYC, Intel Xeon).", "r²SCAN relaxation, 127 runs (153 atoms): 92 to 796 s each on 16 vCPUs (AMD EPYC, Intel Xeon).", "HSE06 single point, 4 runs (153 atoms): 467 to 1,190 s each on 16 vCPUs (AMD EPYC, Intel Xeon)."]}